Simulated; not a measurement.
{"series": "Loss of OiPr from Ta(OiPr)3Z (Z doubly bound) as a radical, in the gas", "what_changes": "the ligand Z, which stays", "about": "These values are gathered from the members' own records, and the series may have further members that aren't given here. A pair of members is compared in the methods that have both. The methods disagree on it if two put it in opposite orders, each by more than any stated margin, and it's otherwise too close to tell if one is within that margin. Signs are counted likewise. A percentage is null where the mean size is within the margin. Agreement between methods doesn't show that they're right.", "quantities": [{"quantity": "the reaction's enthalpy at 298 K, in kJ/mol", "methods_and_checks": ["Single points, in Gaussian bases, on PBE0-D3(BJ) structures, with shared vibrational and spin–orbit terms. CCSD(T) is in a triple-zeta basis, with MP2's correction to quadruple zeta. A member may never have been made. The check that follows covers only the members that are marked as within it. On 30 measured transition metals' bond enthalpies (nearly all to F, Cl or methyl, and none of them to Zr or Hf), ωB97M-V is off by a mean of 18 kJ/mol (4.8%), and passes the marks that were set beforehand."], "members": [{"member": "TaO(OiPr)3 (Z = O)", "ωB97M-V": 488.7, "PBE0-D3(BJ)": 474.8, "r²SCAN-D4": 474.7, "ωB97M(2)": 494.8, "CCSD(T)": 500.2}, {"member": "Ta(NEt)(OiPr)3 (Z = NEt, ethylimido)", "ωB97M-V": 483.1, "PBE0-D3(BJ)": 470.1, "r²SCAN-D4": 468.1, "ωB97M(2)": 489.7, "CCSD(T)": 494.4}, {"member": "Ta(NtBu)(OiPr)3 (Z = NtBu, tert-butylimido)", "ωB97M-V": 483.3, "PBE0-D3(BJ)": 470.0, "r²SCAN-D4": 467.3, "ωB97M(2)": 488.5}], "agreement": {"margin": 4.0, "all methods": {"on_each_member's_sign": {"agree": 3, "disagree": 0}, "on_each_pair's_order": {"agree": 2, "disagree": 0, "too_close_to_tell": 1}}, "PBE0-D3(BJ) against ωB97M-V": {"on_each_member's_sign": {"agree": 3, "disagree": 0}, "on_each_pair's_order": {"agree": 2, "disagree": 0, "too_close_to_tell": 1}, "mean_difference": -13.4, "mean_absolute_difference_as_percent_of_the_mean_size": 2.8, "mean_absolute_difference_in_changes_between_members_as_percent_of_their_mean_size": null}, "r²SCAN-D4 against ωB97M-V": {"on_each_member's_sign": {"agree": 3, "disagree": 0}, "on_each_pair's_order": {"agree": 2, "disagree": 0, "too_close_to_tell": 1}, "mean_difference": -15.0, "mean_absolute_difference_as_percent_of_the_mean_size": 3.1, "mean_absolute_difference_in_changes_between_members_as_percent_of_their_mean_size": null}, "ωB97M(2) against ωB97M-V": {"on_each_member's_sign": {"agree": 3, "disagree": 0}, "on_each_pair's_order": {"agree": 2, "disagree": 0, "too_close_to_tell": 1}, "mean_difference": 5.97, "mean_absolute_difference_as_percent_of_the_mean_size": 1.2, "mean_absolute_difference_in_changes_between_members_as_percent_of_their_mean_size": null}, "CCSD(T) against ωB97M-V": {"on_each_member's_sign": {"agree": 2, "disagree": 0}, "on_each_pair's_order": {"agree": 1, "disagree": 0}, "mean_difference": 11.4, "mean_absolute_difference_as_percent_of_the_mean_size": 2.3, "mean_absolute_difference_in_changes_between_members_as_percent_of_their_mean_size": 3.6}}}, {"quantity": "the length of the bond that breaks, in Å", "methods_and_checks": ["Relaxed in PBE0-D3(BJ), in the DFT code. On 33 measured gas-phase bond lengths, PBE0-D3(BJ) is off by a mean of 0.009 Å (0.5%), and passes the marks that were set beforehand."], "members": [{"member": "TaO(OiPr)3 (Z = O)", "PBE0-D3(BJ)": 1.889}, {"member": "Ta(NEt)(OiPr)3 (Z = NEt, ethylimido)", "PBE0-D3(BJ)": 1.897}, {"member": "Ta(NtBu)(OiPr)3 (Z = NtBu, tert-butylimido)", "PBE0-D3(BJ)": 1.894}]}]}